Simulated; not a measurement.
{"formula": "InGaSiF6", "space_group": "P3m1", "property": "band gap", "method": {"name": "HSE06, without phonons or spin–orbit coupling, but for the values that name the coupling", "program": "our DFT code", "known_error": "In our tests on ten ionic halides to which it gave 4 to 6 eV, HSE06 was 1.1 to 2.6 eV narrower than the measured band gap."}, "structure": {"cell": {"a": 5.654, "c": 5.002}, "sites": [["In", "1a", 0, 0, 0], ["Ga", "1b", "1/3", "2/3", 0.4534], ["Si", "1c", "2/3", "1/3", 0.5932], ["F", "3d", 0.5236, 0.4764, 0.7876], ["F", "3d", 0.8091, 0.1909, 0.401]], "relaxed_in": "r²SCAN", "starting_structure": "a calculated one from the Alexandria database"}, "values": {"band_gap_eV": 5.24, "gap_type": "direct", "valence_top_at": "K", "conduction_bottom_at": "K", "least_direct_gap_eV": 5.24, "band_gap_with_spin_orbit_eV": 5.18}, "ground_state": {"method": "r²SCAN", "program": "our DFT code", "energy_above_hull_meV_per_atom": 71, "band_gap_eV": 4.55, "magnetic_order": "none"}, "repeats": [{"of": "relaxation and ground state", "report": ["VASP relaxed InGaSiF₆ again in r²SCAN, from our DFT code's structure but with its own starting spins, with VASP's own PAW files and energies of the elements. Our DFT code's values are in brackets.", "It has space group P3m1, with a = 5.676 Å (5.654 Å), c = 5.136 Å (5.002 Å), and no atom shifted by more than 0.062 Å within the cell.", "Formation energy: −2.679 eV per atom (−2.677).", "Volume: 15.92 Å³ per atom (15.39).", "Gap in HSE06: 5.37 eV (5.24).", "Gap in r²SCAN: 4.68 eV (4.55).", "For the gap, VASP ran HSE06 on a coarse k-mesh. Its gap is corrected by the change in our DFT code's from that mesh to the ground state's, which is under 0.01 eV."], "run_times": {"this_calculation": ["The learned potential PET-OMat, finite-difference Hessian to precondition DFT's relaxation, 2 runs (9 atoms): 11 s each on 4 vCPUs (Intel Xeon).", "Our DFT code, HSE06 single point with band energies (9 atoms, 18 k-points, bands at 1 k-point): 8 s on 16 vCPUs (AMD EPYC)."]}}, {"of": "a study of the band edges with spin–orbit coupling", "report": ["VASP calculated the crystal again in r²SCAN with spin–orbit coupling, self-consistently and with no atom moved. VASP's levels were taken at the k-points of our DFT code's edges. The bands without the coupling are our DFT code's, and so is the finding of which levels have opposed spins.", "Band gap with the coupling: 4.49 eV, direct, at K.", "Without the coupling, neither edge is a threefold level that lies clear of the other bands, so no split-off energy is given.", "Spins at the valence edge: the band's two branches lie 4.9 meV apart. The edge is a valley away from the k-points at which time reversal makes them meet, so it has no linear coefficient.", "Spins at the conduction edge: the band's two branches lie 84 meV apart. The edge is a valley away from the k-points at which time reversal makes them meet, so it has no linear coefficient."]}], "notes_on_the_results": {"notes": ["The gap with spin–orbit coupling is HSE06's, less the 0.06 eV that the coupling takes from the gap in r²SCAN on this structure."]}, "run_times": {"this_property": ["Our DFT code, HSE06 single point with band energies (9 atoms, 48 k-points, bands at 2 k-points): 15 s on 16 vCPUs (AMD EPYC).", "Our DFT code, r²SCAN+SOC single point with band energies (9 atoms, 80 k-points, with a search for the band edges over many further k-points): 14 s on 16 vCPUs (AMD EPYC).", "Together these used 7.7 vCPU-minutes.", "Of these, the runs added for a study of the band edges with spin–orbit coupling (methods run: r²SCAN+SOC) used 3.7 vCPU-minutes.", "A calculation may also rest on runs that weren't added for it."]}}